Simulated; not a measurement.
{"formula": "Ca2PaN3", "space_group": "Immm", "property": "Bader charges", "method": {"name": "r²SCAN, with Bader's analysis of the density", "program": "our DFT code", "known_error": "In our tests on over 100 crystals, our DFT code's and VASP's mean charges of an element differed by 0.01 e in the median, and by about 0.3 e at most, in perchlorates, where our DFT code's match a calculation with all the electrons."}, "notes": ["A Bader charge is not an oxidation state: in a salt it's usually smaller, and in an alloy it also counts how the atoms share the space.", "Our own script averages the atoms' charges, and gives any maximum of the density on a bond between two like atoms of a non-metal or metalloid to those atoms.", "The values leave out spin–orbit coupling.", "The remaining notes are on the crystal's structure and ground state.", "Few compounds of Pa have been made, so a missing competing phase is likelier than usual.", "The gap in r²SCAN is typically 20 to 30% too narrow, by our tests.", "With spin–orbit coupling a gap in r²SCAN is usually too narrow, so it needn't be nearer the real one than the gap without."], "structure": {"cell": {"a": 3.553, "b": 4.854, "c": 10.566}, "sites": [["Ca", "4i", 0, 0, 0.3335], ["Pa", "2a", 0, 0, 0], ["N", "2d", 0.5, 0, 0.5], ["N", "4j", 0.5, 0, 0.1396]], "relaxed_in": "r²SCAN", "starting_structure": "a calculated one from the Open Quantum Materials Database"}, "values": {"mean_charges_e": {"Ca": 1.45, "Pa": 2.46, "N": -1.79}, "mean_basin_volumes_Å3": {"Ca": 12.2, "Pa": 17.1, "N": 16.5}}, "ground_state": {"method": "r²SCAN", "program": "our DFT code", "energy_above_hull_meV_per_atom": 20, "magnetic_order": "none"}, "notes_on_the_results": {"notes": ["The remaining notes are on the crystal's structure and ground state.", "The crystal lies 20 meV per atom above another structure of this formula, one built by analogy with a form of Sr₂PaN₃, in space group Fddd."]}, "run_times": {"this_property": ["Our DFT code, r²SCAN single point with Bader charges (6 atoms, 432 k-points): 20 s on 4 vCPUs (Intel Xeon)."]}}